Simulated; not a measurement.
{"series": "Core levels after adsorption of the hydrides of C, N, O and F on hydroxylated monoclinic HfO₂(001), with 7.6 bridging OH per nm²", "what_changes": "the element", "about": "These values are gathered from the members' own records, and the series may have further members that aren't given here. A pair of members is compared in the methods that have both. The methods disagree on it if two put it in opposite orders, each by more than any stated margin, and it's otherwise too close to tell if one is within that margin. Signs are counted likewise. A percentage is null where the mean size is within the margin. Agreement between methods doesn't show that they're right.", "quantities": [{"quantity": "shift of the named atom's line from the free molecule's, in eV", "methods_and_checks": ["Plane-wave PAW DFT in VASP 6.6.1, as the difference of total energies with and without a core hole, corrected on a surface for the hole's periodic images. Each functional takes the same structure, which r²SCAN+rVV10 in our DFT code relaxed, mostly from a learned potential's proposal. Each element's binding energies are tied to one measured line, so the functionals' agreement on their size shows little, and it's their changes between members that test them. The runs have a frozen core, and on our test molecules r²SCAN's 2p shifts of Al, Si, P and S were on average 6 to 7% larger than all-electron PySCF's, by up to 0.6 eV, and some metals' were off by as large a share or more. A small shift whose initial- and final-state parts nearly cancel can be off by a larger one. A member with unlike atoms of an element gives the sort that its note names. Unless the quantity names an element, that atom can be of another element from one member to the next, as the one that binds comes first. Outside metals each face has its own zero, its vacuum level, so a change of binding energy between faces includes that of their potentials, and spectra wouldn't show it as it stands. Members can differ in their site and coverage, and their own records have the known errors."], "members": [{"member": "NH3", "note": "1s of N in NH3, bonded to 3 H, and to Hf of the surface; counted from free NH3's N bonded to 3 H; its sort is unchecked against measurements", "r²SCAN": -0.26, "HSE06": -0.21, "PBEsol": -0.36}, {"member": "H2O", "note": "1s of O in H2O, bonded to 2 H, and to Hf of the surface; counted from free H2O's O bonded to 2 H; its sort is unchecked against measurements", "r²SCAN": -0.96, "HSE06": -0.93, "PBEsol": -1.11}, {"member": "HF", "note": "1s of F in HF, bonded to H, and to Hf of the surface; counted from free HF's F bonded to H; its sort is unchecked against measurements", "r²SCAN": -2.99, "HSE06": -3.02, "PBEsol": -3.12}], "agreement": {"margin": 0.1, "all methods": {"on_each_member's_sign": {"agree": 3, "disagree": 0}, "on_each_pair's_order": {"agree": 3, "disagree": 0}}, "HSE06 against r²SCAN": {"on_each_member's_sign": {"agree": 3, "disagree": 0}, "on_each_pair's_order": {"agree": 3, "disagree": 0}, "mean_difference": 0.0167, "mean_absolute_difference_as_percent_of_the_mean_size": 2.6, "mean_absolute_difference_in_changes_between_members_as_percent_of_their_mean_size": 2.9}, "PBEsol against r²SCAN": {"on_each_member's_sign": {"agree": 3, "disagree": 0}, "on_each_pair's_order": {"agree": 3, "disagree": 0}, "mean_difference": -0.127, "mean_absolute_difference_as_percent_of_the_mean_size": 9.0, "mean_absolute_difference_in_changes_between_members_as_percent_of_their_mean_size": 1.8}}}, {"quantity": "shift from the substrate's own line, of a surface atom that the species has changed, in eV", "methods_and_checks": ["Plane-wave PAW DFT in VASP 6.6.1, as the difference of total energies with and without a core hole, corrected on a surface for the hole's periodic images. Each functional takes the same structure, which r²SCAN+rVV10 in our DFT code relaxed, mostly from a learned potential's proposal. Each element's binding energies are tied to one measured line, so the functionals' agreement on their size shows little, and it's their changes between members that test them. The runs have a frozen core, and on our test molecules r²SCAN's 2p shifts of Al, Si, P and S were on average 6 to 7% larger than all-electron PySCF's, by up to 0.6 eV, and some metals' were off by as large a share or more. A small shift whose initial- and final-state parts nearly cancel can be off by a larger one. A member with unlike atoms of an element gives the sort that its note names. Unless the quantity names an element, that atom can be of another element from one member to the next, as the one that binds comes first. Outside metals each face has its own zero, its vacuum level, so a change of binding energy between faces includes that of their potentials, and spectra wouldn't show it as it stands. Members can differ in their site and coverage, and their own records have the known errors."], "members": [{"member": "NH3", "note": "4f7/2 of surface Hf bonded to 6 O, and to N of the species; its sort is unchecked against measurements", "r²SCAN": -0.01, "HSE06": -0.02, "PBEsol": -0.01}, {"member": "H2O", "note": "4f7/2 of surface Hf bonded to 6 O, and to O of the species; its sort is unchecked against measurements", "r²SCAN": 0.11, "HSE06": 0.11, "PBEsol": 0.1}, {"member": "HF", "note": "4f7/2 of surface Hf bonded to 6 O, and to F of the species; its sort is unchecked against measurements", "r²SCAN": 0.22, "HSE06": 0.24, "PBEsol": 0.22}], "agreement": {"margin": 0.1, "all methods": {"on_each_member's_sign": {"agree": 1, "disagree": 0, "too_close_to_tell": 2}, "on_each_pair's_order": {"agree": 3, "disagree": 0}}, "HSE06 against r²SCAN": {"on_each_member's_sign": {"agree": 2, "disagree": 0, "too_close_to_tell": 1}, "on_each_pair's_order": {"agree": 3, "disagree": 0}, "mean_difference": 0.00333, "mean_absolute_difference_as_percent_of_the_mean_size": 8.8, "mean_absolute_difference_in_changes_between_members_as_percent_of_their_mean_size": 13.0}, "PBEsol against r²SCAN": {"on_each_member's_sign": {"agree": 1, "disagree": 0, "too_close_to_tell": 2}, "on_each_pair's_order": {"agree": 3, "disagree": 0}, "mean_difference": -0.00333, "mean_absolute_difference_as_percent_of_the_mean_size": 2.9, "mean_absolute_difference_in_changes_between_members_as_percent_of_their_mean_size": 4.3}}}]}